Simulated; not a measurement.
{"material": "amorphous Zr₉₀Al₁₀ oxynitride with 25% N", "nominal_atomic_percent": {"Al": 3.66, "N": 15.85, "O": 47.56, "Zr": 32.93}, "how_its_cells_were_made": "The learned potential PET-MAD-S 1.6 cooled 6 melts of about 99 atoms (starting temperature 3800 to 4100 K) at 84 to 760 K/ps, with its pressure corrected to DFT's, to 45% of their starting temperature, and then to 300 K in a few ps. VASP, in r²SCAN+rVV10 without spin, then relaxed each glass's atoms and volume at 0 K. Springs kept the hot anions from pairing. So fast a quench leaves more disorder than a real glass has, and the composition may really crystallise or unmix.", "cell": "Number 2 of 6. One cell's values scatter about the glass's.", "atoms_in_the_cell": {"Al": 4, "N": 16, "O": 48, "Zr": 33}, "structure": {"method": "A learned potential's quench, last relaxed in r²SCAN+rVV10 by our DFT code.", "cubic_cell_side_angstrom": 10.909, "positions_angstrom": {"Al": [[1.05, 9.25, 3.05], [8.57, 6.58, 0.62], [4.33, 10.56, 10.8], [2.23, 6.31, 4.9]], "N": [[3.23, 7.19, 6.26], [1.55, 8.52, 1.38], [9.31, 0.01, 3.84], [9.25, 6.7, 7.12], [6.6, 0.66, 4.72], [6.76, 5.66, 7.93], [8.83, 2.19, 0.72], [2.91, 6.13, 0.96], [1.62, 4.0, 5.41], [5.19, 7.94, 8.13], [4.19, 4.95, 8.73], [9.06, 4.61, 9.05], [3.6, 10.09, 9.1], [6.19, 10.11, 10.26], [7.2, 6.96, 10.36], [9.37, 10.33, 0.88]], "O": [[1.76, 0.54, 10.59], [8.78, 5.71, 4.51], [6.83, 9.88, 2.01], [1.49, 10.18, 4.52], [6.35, 6.18, 5.49], [0.48, 6.3, 5.19], [10.53, 2.44, 8.92], [1.03, 5.03, 8.26], [0.56, 5.05, 10.75], [0.62, 2.51, 1.12], [6.28, 4.6, 3.11], [0.25, 2.08, 4.08], [5.89, 4.18, 0.53], [2.61, 2.42, 8.33], [2.19, 7.83, 3.81], [4.68, 10.02, 6.24], [10.15, 7.14, 0.14], [7.97, 7.42, 2.02], [10.46, 8.28, 3.29], [10.04, 9.41, 6.19], [4.27, 8.84, 0.56], [3.23, 3.65, 10.84], [6.46, 1.54, 1.81], [3.82, 0.32, 1.6], [9.92, 3.74, 6.39], [1.66, 7.24, 9.35], [2.08, 9.62, 7.08], [8.4, 0.64, 9.18], [7.94, 8.44, 4.49], [9.1, 0.8, 6.67], [3.45, 5.49, 3.78], [7.37, 3.08, 6.52], [0.75, 10.87, 2.13], [4.2, 1.64, 4.44], [9.04, 3.17, 3.22], [6.75, 2.89, 9.15], [4.35, 9.37, 3.53], [4.67, 3.9, 5.97], [5.21, 1.34, 7.7], [8.53, 4.84, 0.78], [3.44, 3.17, 2.44], [7.44, 9.56, 7.36], [0.93, 1.22, 6.84], [9.23, 8.32, 9.01], [5.36, 6.92, 2.16], [0.32, 10.16, 9.08], [4.29, 1.44, 10.45], [0.32, 5.2, 2.75]], "Zr": [[6.88, 6.44, 3.64], [2.5, 5.31, 9.83], [7.95, 10.34, 5.42], [4.35, 4.83, 1.7], [1.99, 0.37, 8.49], [9.85, 7.51, 5.29], [3.48, 7.9, 2.13], [4.54, 2.86, 9.1], [5.46, 10.12, 8.11], [2.67, 1.93, 0.93], [8.58, 2.38, 8.07], [6.25, 8.41, 0.62], [0.81, 6.48, 1.35], [10.18, 3.44, 10.67], [10.14, 1.44, 2.32], [9.46, 10.08, 8.17], [7.65, 0.46, 0.29], [3.31, 3.55, 4.49], [8.12, 5.08, 6.48], [7.31, 7.59, 8.34], [10.38, 6.32, 8.9], [8.8, 9.33, 2.61], [4.87, 5.92, 7.01], [7.08, 4.81, 9.8], [10.57, 4.2, 4.34], [5.69, 2.05, 5.91], [0.5, 9.94, 0.28], [0.01, 0.43, 5.25], [3.04, 8.23, 8.24], [7.47, 3.32, 1.92], [0.94, 3.3, 7.23], [5.26, 0.31, 3.13], [3.18, 9.17, 5.33]]}}, "density": {"method": "The volume that VASP's r²SCAN+rVV10 gave after the learned potential's quench.", "known_error": "It was 4% from the measured density (root mean square) in 45 oxide glasses and dense films.", "g_per_cm3": 5.26}, "thermal_conductivity": {"method": "Calculated by the harmonic theory of Allen and Feldman, in r²SCAN+rVV10 without spin, by our plane-wave PAW DFT code. That relaxed the cell's atoms again at its volume, to 0.003 eV/Å, and found its force constants by perturbation theory, at 500 eV and Γ. They were interpolated to 4×4×4 wavevectors, with the long-ranged forces of the Born charges. A mode's diffusivity sums its couplings to the others by the heat flux, and we gave that sum's delta function a Gaussian's standard deviation of 1.1 meV, which is four spacings of the lower half of the modes. The modes have Bose–Einstein statistics, and the structure is frozen at every temperature. Anharmonicity, the long free paths of sound waves, any electrons' heat and a film's interfaces are left out.", "known_error": "It usually reads low, and it failed its check on films. For about 55 bulk oxide glasses at room temperature, it gave a median 0.8 of the measured value, and 0.65 to 1.1 for eight in ten. About a quarter of those were measured as diffusivities, which we multiplied by our own heat capacities. For 19 oxide and nitride films the median was 0.8 too, but that range was 0.5 to 1.6, and it predicted the changes between one laboratory's films no better than assuming none. In–Zn and In–Ga–Zn oxides read 0.45 to 0.75, and no oxide of Hf or Zr could be checked. Other temperatures are nearly unchecked, and the cold values can be much lower still, as Si₃N₄'s was at 100 K.", "at_300_k_w_per_m_k": 1.0, "along_x_y_and_z_at_300_k_w_per_m_k": [0.946, 1.03, 1.04], "by_temperature_w_per_m_k": {"100 K": 0.485, "150 K": 0.688, "200 K": 0.831, "250 K": 0.932, "300 K": 1.0, "400 K": 1.09, "500 K": 1.14, "600 K": 1.17}}, "dielectric_response": {"method": "Perturbation theory in r²SCAN+rVV10 by our DFT code, on a shifted 2×2×2 mesh, with the ions' part from the harmonic modes at Γ. One soft mode can dominate that part in a cell.", "known_error": "These weren't themselves checked against measurements. In 356 oxide cells both constants were a median 2% above those of a method in VASP, whose static constant erred by about 25% against measured oxides. That one was 1.6 to 1.8 times too high for five of nine films with much La or Zr, and only 0.4 to 0.6 of the four highest measured constants, those of Nb₂O₅, SrTa₂O₆, LaLuO₃ and a bismuth borate.", "electronic_dielectric_constant": 5.34, "static_dielectric_constant": 24.7, "mean_born_charges_e": {"Al": 3.03, "N": -3.27, "O": -2.67, "Zr": 5.11}}, "notes_on_the_results": {"remarks": ["2 of the 6 melts showed Bragg peaks at first, and ended amorphous only when cooled again, faster."]}, "run_times": ["r²SCAN+rVV10 relaxation, perturbation theory with a field and Allen–Feldman sums in our DFT code (101 atoms): 564 s on 16 vCPUs (AMD EPYC)."]}